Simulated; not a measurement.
{"step": "Al(C2H5)Br* → Al(C2H5)* + Br*", "face": "D0₂₃-ZrAl₃(110)", "about": "Part of a network of reactions for the thermal atomic layer deposition of ZrAl3 on itself. The slab was cut from the crystal at rev-vdW-DF2's lattice (a = 4.007, c = 17.296 Å), and is 8.6 Å thick, with its lowest 57% of atoms held and Al outermost. In rev-vdW-DF2 it had the lowest surface energy of 26 endings of 5 low-index faces that aren't polar, each in its smallest cell, at chemical potentials midway between those of the film's equilibria with its two neighbouring solids. In rev-vdW-DF2's tests of this slab with Cl, CO and an adatom, a finer k-mesh than the energies' moved an energy of adsorption by up to 0.03 eV (1.9%), a wider cell (where the site was the same) by 0.01 eV (0.7%), and more held layers by 0.05 eV (3.6%), where the percentages are of those energies' mean size. The film is taken to be this form of the crystal, though it may grow in another, or be amorphous.", "method": "Plane-wave PAW DFT in our DFT code. rev-vdW-DF2 made the structures and vibrations, from starts that learned potentials proposed, and r²SCAN+rVV10, optB88-vdW and RPBE are single points on those structures. optB88-vdW is close kin to rev-vdW-DF2, so their agreement shows little, and RPBE has no dispersion, so it binds large fragments too weakly. A star marks what is adsorbed. Each fragment is alone in its cell on a clean face, where a film that grows is crowded and rough. Energies are electronic, with no zero-point energy unless they say so. The slab is Al66Zr18, with its lowest 48 atoms held, in a cell of 1.47 nm² by 27.5 Å, with a dipole correction. Its k-mesh is 2×2 shifted for structures and 3×3 shifted for energies, which are extrapolated from a Gaussian smearing of 0.2 eV. Each energy had a search for lower electronic states. rev-vdW-DF2's also tested for a magnet, and the other methods have spin only where it found one. Wavenumbers are with the slab held still, so by the reduced mass the stretch of a bond to one of its atoms is too low, by up to about half where that atom is much the lighter. Reactants and products are each at their lowest found, and apart, from runs that aren't among those timed here. Atoms count as bonded within 1.22 times the sum of their covalent radii plus 0.1 Å, and hollows of different stacking aren't told apart.", "search": "The learned potential PET-MAD began 18 scans and 40 guesses with the bonds half made, and refined the lowest, which it also tried at 24 other places. Another learned potential climbed from 32 copies of the lowest tops. DFT tried 4 of the lowest paths, and a lower one may exist. Moves between sites and conformers are taken to be faster than the step. One calculator jumped between all these structures, which is the likely cause of any warning on its trajectory's energy.", "known_errors": ["Against 15 barriers of small molecules on Ru, Rh, Ir and NiAl, derived from measurements (three are those of functionals that match molecular beams, one of them RPBE), the mean absolute error was 0.41 eV (46% of the mean size) in rev-vdW-DF2, 0.50 (55%) in r²SCAN+rVV10, 0.35 (39%) in optB88-vdW and 0.16 (18%) in RPBE. On average rev-vdW-DF2 put the 7 from the gas 0.56 eV (77%) too low, the 5 splittings on the surface 0.29 eV (31%) too low and the 3 recombinations 0.28 eV (22%) too high. In rev-vdW-DF2, 29 differences between them of over 0.2 eV (0.87 on average) were 58% off, and 86% had the right sign. So rev-vdW-DF2 missed our pass mark (0.2 eV and 25%, with differences under 50% off and 85% right in sign). RPBE met it. Trends between faces are barely tested. No measured case had a halogen, a precursor or a large ligand, or was on Mo or a silicide.", "In all 26 whole reactions that were checked against tabulated enthalpies (of metal halides, carbonyls and RuO₄), all four methods put the way from the gaseous precursor to the film too far uphill, by a mean 1.6 to 1.9 eV a molecule (47% to 57% of the mean size). Their spread doesn't show this error, and how it's shared among the steps is unknown.", "A random 162 steps were searched again on PET-MAD alone, about three times as hard and from another seed. In rev-vdW-DF2 its top was over 0.1 eV lower (about 14% of a typical barrier) in 24, and that much higher in 11. Only 10 of the lower ones were converged saddles that lead to the products, and those were at most 0.5 eV lower.", "As a test of the program alone, VASP made r²SCAN+rVV10 single points on the same structures for 1099 steps of smaller fragments without spin. Its barriers differed from our DFT code's by a mean 0.004 eV (0.6% of their mean size), and by at most 0.03."], "outcome": "The top is a saddle that was converged on DFT's forces, with a negative curvature along its mode. DFT relaxations from its two sides gave the structures before and after it. Those could stop at 0.05 eV/Å, so either may be a shelf and no true minimum.", "top_above_the_reactants_eV": {"rev-vdW-DF2": 0.07, "r²SCAN+rVV10": 0.09, "optB88-vdW": 0.08, "RPBE": 0.05, "range": "0.04 eV, of values near zero (0.02 eV without RPBE)"}, "reaction_energy_eV": {"rev-vdW-DF2": -0.1, "r²SCAN+rVV10": -0.16, "optB88-vdW": -0.06, "RPBE": -0.17, "range": "0.11 eV, 90% of their mean size (0.10 eV without RPBE)", "signs": "agree"}, "rates": {"about": "By transition-state theory, at kT/h over the highest in free energy of the top and the two sides, with no tunnelling, diffusion or count of equivalent paths. Where two fragments meet, a constant is per site, and is to be multiplied by both coverages. The adsorbate's atoms vibrate harmonically on a rigid slab, with imaginary modes and those under 50 cm⁻¹ raised to that, which understates the entropy of what is loosely bound.", "°C": [200, 300, 400], "forward": {"rev-vdW-DF2_zero_point_change_to_the_top_eV": 0.0, "rev-vdW-DF2_prefactor_over_the_top_at_300_°C_per_s": "2.6e+12", "log10_rate_constant_per_s": {"rev-vdW-DF2": [11.7, 11.9, 11.9], "r²SCAN+rVV10": [11.5, 11.6, 11.8], "optB88-vdW": [11.6, 11.8, 11.9], "RPBE": [11.9, 12.0, 12.1], "range": [0.4, 0.4, 0.3], "range_without_RPBE": [0.2, 0.3, 0.1]}}, "backward": {"rev-vdW-DF2_zero_point_change_to_the_top_eV": -0.01, "rev-vdW-DF2_prefactor_over_the_top_at_300_°C_per_s": "3.0e+12", "log10_rate_constant_per_s": {"rev-vdW-DF2": [10.8, 11.1, 11.3], "r²SCAN+rVV10": [9.8, 10.3, 10.6], "optB88-vdW": [11.0, 11.3, 11.5], "RPBE": [10.1, 10.5, 10.8], "range": [1.2, 1.0, 0.9], "range_without_RPBE": [1.2, 1.0, 0.9]}}}, "in_rev-vdW-DF2": {"apart": {"Al(C2H5)Br*": "Al to 4 Al and 1 Zr; Br to 1 Al", "Al(C2H5)*": "Al to 5 Al", "Br*": "Br to 2 Al"}, "along_the_path": {"before": {"eV_against_the_top_on_the_structures_mesh": -0.06, "parting_Al1–Br2_Å": 2.6, "bonded": "Al to 4 Al and 1 Zr; Br to 1 Al"}, "top": {"eV_against_the_top_on_the_structures_mesh": 0.0, "parting_Al1–Br2_Å": 3.08, "bonded": "Al to 4 Al and 1 Zr; Br to 1 Al"}, "after": {"eV_against_the_top_on_the_structures_mesh": -0.12, "parting_Al1–Br2_Å": 3.89, "bonded": "Al to 4 Al and 1 Zr; Br to 2 Al"}}, "at_the_top": {"bonds_to_the_slab_Å": {"Al1–Zr(s)": [2.73], "Al1–Al(s)": [2.92, 2.92, 3.0, 3.04], "Br2–Al(s)": [2.45]}, "own_bonds_Å": {"Al1–C3": 1.98, "C3–H4": 1.11, "C3–H5": 1.1, "C3–C6": 1.54, "C6–H7": 1.1, "C6–H8": 1.1, "C6–H9": 1.1}, "bader_charge_e": -0.72, "bader_charges_e": {"Al1": 0.75, "Br2": -0.78, "C3": -0.67, "H4": -0.01, "H5": 0.0, "C6": 0.03, "H7": -0.01, "H8": -0.01, "H9": -0.03}, "work_function_eV": {"clean": 4.21, "with_it": 4.3}, "d_band_centre_of_the_bonded_atoms_when_clean_eV": 1.24, "largest_move_of_a_slab_atom_Å": 0.11, "wavenumbers_cm-1": "45i 36 39 44 70 112 128 151 174 231 273 582 602 898 928 975 1160 1208 1362 1388 1441 1454 2912 2918 2960 2976 2987", "structure_Å": "Al1 0.00 0.00 1.23; Br2 0.24 2.86 2.34; C3 0.08 -0.71 3.07; H4 -0.45 -1.68 3.07; H5 -0.49 -0.04 3.74; C6 1.52 -0.90 3.60; H7 1.53 -1.32 4.62; H8 2.06 0.06 3.63; H9 2.10 -1.59 2.96; Zr(s) -0.03 0.14 -1.49; Al(s) -0.61 2.61 0.06; Al(s) -2.59 0.62 0.03; Al(s) 2.60 -0.40 -0.30; Al(s) 0.57 -2.50 -0.33"}}, "run_times": ["a search for a fragment's poses with the learned potential PET-MAD (93 atoms): 462 s on 16 vCPUs (AMD EPYC).", "a search for a step's saddles with the learned potential PET-MAD (93 atoms): 856 s on 16 vCPUs (Intel Xeon).", "rev-vdW-DF2 search for a saddle and its ends in our DFT code, with the learned potential PET-MAD choosing the steps, 2 runs (93 atoms): 228 to 458 s each on 16 vCPUs (AMD EPYC).", "rev-vdW-DF2 relaxation of a slab in our DFT code (84 atoms): 34 s on 16 vCPUs (Intel Xeon).", "rev-vdW-DF2 single point on a slab in our DFT code, with a search for lower electronic states, 3 runs (84 to 93 atoms): 20 to 574 s each on 16 vCPUs (AMD EPYC, Intel Xeon).", "r²SCAN+rVV10 single point on a slab in our DFT code, with a search for lower electronic states, 2 runs (84 to 93 atoms): 112 to 119 s each on 16 vCPUs (AMD EPYC).", "optB88-vdW single point on a slab in our DFT code, with a search for lower electronic states, 2 runs (84 to 93 atoms): 34 to 71 s each on 16 vCPUs (AMD EPYC).", "RPBE single point on a slab in our DFT code, with a search for lower electronic states, 2 runs (84 to 93 atoms): 30 to 48 s each on 16 vCPUs (AMD EPYC, Intel Xeon).", "searches for saddles and their ends with a learned potential, and not DFT (93 atoms): 16 s on one shared H100.", "rev-vdW-DF2 force constants of an adsorbate by finite differences in our DFT code, 2 runs (93 atoms): 483 to 524 s each on 16 vCPUs (AMD EPYC)."]}